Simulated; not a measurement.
{"formula": "Ca5Co3Si4O16", "space_group": "P-1", "property": "orbital make-up of the electronic states", "method": {"name": "r²SCAN+U (U = 2.3 eV on Co), with Löwdin's projections of the states", "program": "our DFT code", "known_error": "In our tests on eleven compounds of Cr to Ni, VASP's U, which acts on other orbitals than our DFT code's, gave the d states 1 to 9 points more of the valence edge, in one made the lowest empty state another band's, and moved the d states' centre up by up to 0.4 eV and the anion's p down by up to 0.6 in the five where those were compared, while another choice of orbitals often changes a share by 10 to 60% of itself."}, "notes": ["Our DFT code projects the states on free atoms' orbitals, made orthogonal by Löwdin's method, and our own script averages over energy, so counts and shares are approximate.", "A shell's centre is the mean energy of the middle 80% of its filled states, over all its element's atoms, and its marks are the means around their 10% and 90% points. Its count includes its share of the bonds, so a formally empty shell has one too.", "What a shell has below the lowest energy that is counted, as in the 2s bands of N, O and F, is left out, so its count can be short.", "Energies are from the valence-band top, and states are counted down to −12 eV. A shell may have gaps between its marks, so its centre is a mean and needn't be a level. Weight in a distant band can pull a mark far out, and the centre too.", "The U lowers the filled states of the shell that it acts on and raises the empty ones, so these figures depend on its size.", "The shares of the highest filled and the lowest empty state are means over any states that are degenerate with them. Those within 0.3 eV can differ, since a flatter band nearby can outweigh that state.", "The rest of the states lies in shells that aren't named, such as most elements' outer s, or in no orbital, as between the atoms. Most metals' empty p shells aren't projected on, so their neighbours' counts and shares take in part of that weight.", "The empty d shell of Ca is projected on for the shares, and not for the counts.", "The d shell of Ca is wide enough to take in part of the neighbours' states, so its weight in the filled states can be too high.", "The remaining notes are on the crystal's structure and ground state.", "In our tests on oxides, the gap in r²SCAN with a U missed measured ones by 0.5 eV on average, and was about as often too wide as too narrow.", "r²SCAN+U can choose the wrong magnetic order, or give one to a crystal that really has none."], "caution": "The crystal's structure or ground state is in some doubt; see the notes after the results.", "structure": {"cell": {"a": 4.889, "b": 6.479, "c": 11.151, "alpha": 88.94, "beta": 89.1, "gamma": 89.34}, "sites": [["Ca", "1a", 0, 0, 0], ["Ca", "2i", 0.0204, 0.743, 0.7189], ["Ca", "2i", 0.4822, 0.7529, 0.2269], ["Co", "1c", 0, 0.5, 0], ["Co", "1f", 0.5, 0, 0.5], ["Co", "1h", 0.5, 0.5, 0.5], ["Si", "2i", 0.087, 0.2484, 0.5808], ["Si", "2i", 0.4199, 0.2684, 0.09], ["O", "2i", 0.2185, 0.4482, 0.6464], ["O", "2i", 0.2173, 0.0451, 0.6493], ["O", "2i", 0.246, 0.7499, 0.4241], ["O", "2i", 0.2473, 0.2499, 0.449], ["O", "2i", 0.2484, 0.73, 0.9116], ["O", "2i", 0.2701, 0.4659, 0.1544], ["O", "2i", 0.2863, 0.2682, 0.9548], ["O", "2i", 0.2977, 0.0618, 0.1583]], "relaxed_in": "r²SCAN+U (U = 2.3 eV on Co)", "starting_structure": "a calculated one from the Materials Project"}, "values": {"filled_shells": {"Co 3d": {"electrons_per_atom": 7.2, "centre_eV": -2.51, "lower_mark_eV": -5.1, "upper_mark_eV": -0.4}, "Si 3p": {"electrons_per_atom": 0.9, "centre_eV": -4.55, "lower_mark_eV": -5.4, "upper_mark_eV": -2.8}, "O 2p": {"electrons_per_atom": 5.2, "centre_eV": -3.0, "lower_mark_eV": -5.5, "upper_mark_eV": -1.2}}, "shares_within_0.3_eV_of_the_valence_band_top_percent": {"O 2p": 56, "Co 3d": 40, "Ca 3d": 1, "the rest": 2}, "shares_within_0.3_eV_of_the_conduction_band_bottom_percent": {"Co 3d": 94, "O 2p": 3, "Ca 3d": 1, "the rest": 1}, "shares_of_the_highest_filled_state_percent": {"O 2p": 73, "Co 3d": 25, "Ca 3d": 1, "the rest": 1}, "shares_of_the_lowest_empty_state_percent": {"Co 3d": 91, "O 2p": 2, "Ca 3d": 1, "Si 3p": 1, "the rest": 4}, "other_spins_edge_below_the_valence_band_top_eV": 0.07, "other_spins_edge_above_the_conduction_band_bottom_eV": 0.44, "top_and_bottom_have_opposite_spins": true}, "ground_state": {"method": "r²SCAN+U", "program": "our DFT code", "energy_above_hull_meV_per_atom": 0, "magnetic_order": "ferromagnetic", "kind_of_order_is_decided_in_this_method": false}, "notes_on_the_results": {"notes": ["The remaining notes are on the crystal's structure and ground state.", "The magnetic order is undecided, since the lowest states are too close to rank with confidence.", "The gap depends on the order: in r²SCAN+U and on the same k-points, another state, with opposed spins and no net moment, has a gap that is 0.10 eV wider.", "The electrons with a U may settle in several states, and this is the lowest that a search found in this cell."]}, "run_times": {"this_property": ["Our DFT code, r²SCAN+U single point with density of states, 2 runs (28 atoms, 60 k-points, 540-point k-mesh for the density of states, spin-polarised): 3.4 to 14 min each on 16 vCPUs (AMD EPYC).", "Of these, the runs added for the analysis of the shells (methods run: r²SCAN+U) used 3.7 vCPU-hours.", "Of these, the runs added for the analysis of the band edges (methods run: r²SCAN+U) used 54 vCPU-minutes.", "A calculation may also rest on runs that weren't added for it."]}}